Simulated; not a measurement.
{"formula": "Co3AuAl4", "space_group": "P4/mmm", "property": "magnetocrystalline anisotropy and orbital moments", "method": {"name": "r²SCAN with spin–orbit coupling, in the projected form, by second variation, summed by tetrahedra", "program": "dft", "known_error": "On 20 ferromagnetic metals in our tests, given their measured structures and orders, it had the measured easy direction for 16 and the anisotropy constant within a factor of two for 10, but another order can reverse its sign. r²SCAN has no unique form for spins that can tilt. On 60 random magnets with small cells, in the DFT code but with smearing, older PAW data and coarser k-meshes, the spin–orbit part in its multicollinear form, which we trust less, differed from the projected form's by a median of 21%, and had the other sign for 6. In the projected form, second variation came within 10% of self-consistent runs for 56 of the 58 of those that had both."}, "notes": ["With so heavy an element, second variation can be a third off a self-consistent result.", "The anisotropy is for 0 K, and includes the dipolar energy. We haven't tested the orbital moments against measurements.", "An element's sites are numbered as they come in the structure.", "The remaining notes are on the crystal's structure and ground state.", "r²SCAN puts the magnetic metals Cr, Fe and Co too low in energy beside many of their compounds, so one that has been made can seem unstable, most of all where that element is among its competing phases.", "r²SCAN can give a metal moments that are too large, or that the real one lacks, and can choose the wrong order."], "structure": {"cell": {"a": 4.115, "c": 5.978}, "sites": [["Co", "1a", 0, 0, 0], ["Co", "1b", 0, 0, 0.5], ["Co", "1c", 0.5, 0.5, 0], ["Au", "1d", 0.5, 0.5, 0.5], ["Al", "4i", 0, 0.5, 0.2278]], "relaxed_in": "r²SCAN", "starting_structure": "a calculated one from the Alexandria database"}, "values": {"anisotropy_constant_MJ_per_m3": -0.69, "anisotropy_energy_meV_per_magnetic_atom": -0.15, "easy_plane_at_right_angles_to": "c", "direction_is_clear_of_the_k_point_error": true, "field_that_turns_it_out_of_the_plane_T": 5.8, "spin_magnetisation_T": 0.3, "orbital_moments_μB": {"spins along c": {"Co1": 0.021, "Co2": 0.044, "Co3": 0.022, "Au": 0.015, "Al": -0.003}, "spins along a": {"Co1": 0.022, "Co2": 0.034, "Co3": 0.031, "Au": 0.013, "Al": -0.003}}}, "ground_state": {"method": "r²SCAN", "program": "dft", "energy_above_hull_meV_per_atom": 49, "magnetic_order": "ferromagnetic"}, "notes_on_the_results": {"notes": ["Spin–orbit coupling is added to the collinear state by second variation. In r²SCAN the spin moments within atomic spheres are Co1 0.81, Co2 1.30, Co3 0.97, Au 0.05, Al −0.03 μB.", "The spins lie in the plane at right angles to c. Along c they cost 0.145 meV per magnetic atom more, so K = −0.69 MJ/m³, to within about 0.06 from the k-points and how they are summed.", "In meV per magnetic atom, the energy along a less that along c is made of −0.137 from spin–orbit coupling in second variation with smearing, −0.008 from removing the smearing and +0.000 from the dipolar fields between the atoms (without a sample's shape). Half the change in each element's spin–orbit energy is Co +0.014, Au −0.167, Al +0.000. That splits what two elements cause together equally between them, and would add up to the first part if second order were exact.", "Orbital moments are means over a site's atoms, projected on orthogonalised (Löwdin) atomic orbitals, in second variation, and positive where parallel to the atom's spin.", "As a magnet it has no easy axis, and so no magnetic hardness.", "The dipolar part is summed over the spin density of the run without spin–orbit coupling. It leaves out each atom's field on itself, taking an atom to be all the points that lie nearest to it.", "In its projected form, r²SCAN sees the spin density only along the direction that is being tested, so a tilt of the spins away from that direction has no exchange field.", "The finest k-mesh has 15,309 points. The directions' energies are summed on it by tetrahedra, which have no smearing but converge more slowly with the k-mesh. The density, the spin and orbital moments and the elements' shares have a Gaussian smearing of 0.1 eV. The PAW data and the cutoff, of 561 eV, are the defaults of the DFT code."]}, "run_times": {"this_property": ["r²SCAN single point (8 atoms, 567 k-points, spin-polarised): 33 s on 4 vCPUs (Intel Xeon).", "NumPy and SciPy, dipolar sum over the spin density: 7 s on 4 vCPUs (Intel Xeon).", "r²SCAN single point with force-theorem magnetic anisotropy, continued from the converged state, 2 runs (8 atoms, 567 k-points, spin-polarised): 5.2 min (4,536-point k-mesh for the non-self-consistent bands) and 9.7 min (15,309-point k-mesh for the non-self-consistent bands) on 4 vCPUs (Intel Xeon).", "Together these used 62 vCPU-minutes."]}}